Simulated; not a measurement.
{"material": "amorphous Hf₇₀Cu₃₀", "nominal_atomic_percent": {"Cu": 30.0, "Hf": 70.0}, "how_its_cells_were_made": "The learned potential PET-MAD-S 1.6 cooled 6 melts of about 100 atoms (starting temperature 2300 to 2700 K) at 18 to 21 K/ps, with its pressure corrected to DFT's, to 45% of their starting temperature, and then to 300 K in a few ps. VASP, in r²SCAN at one k-point, without spin, then relaxed each glass's atoms and volume at 0 K. So fast a quench leaves more disorder than a real glass has, and the composition may really crystallise or unmix.", "cells": 6, "density": {"method": "The volume that VASP's r²SCAN gave after the learned potential's quench.", "known_error": "Against 31 measured amorphous metals it was 3% high on average, and its root-mean-square error in a change was 9%.", "g_per_cm3": 12.6}, "resistivity": {"method": "Calculated by the Kubo–Greenwood formula, in r²SCAN without spin, by our plane-wave PAW DFT code, at 500 eV on a shifted 3×3×3 mesh. The formula's delta function is broadened to a half-width of 0.1 eV at 1/e of its height. The cells' conductivities are averaged over the axes and then over the cells. The structure is VASP's relaxed one, with no thermal motion, so the temperature enters only by the Fermi function. Spin–orbit coupling, localisation beyond the cell, and a real sample's impurities, voids and surfaces are left out.", "known_error": "It narrowly missed our bar on 93 measured amorphous metals with under 40% of Mn, Fe and Co. It was about 10% low on average, and the root-mean-square error of the logarithm was 26% (32% among films), against 53% for one constant. By a split made afterwards, the 71 that are based on transition metals give 21% against 28%, with 83% of clearly different pairs in the right order, where our bar is 85%. All ten that measure over 300 µΩ cm came out at 0.4 to 0.7 of that. Only one of the 93 held nitrogen, and none was a boride or phosphide of an early transition metal.", "numerical_tests": "In tests on other cells, a 4×4×4 mesh moved seven resistivities by −2 to +7%. In PBEsol, 200 atoms moved three glasses' by about 1%, and raised a better conductor's by 19%. Our own sum on VASP's matrix elements agreed within 3% in three cells, in r²SCAN and PBEsol.", "cautions": ["Some of these results are doubtful; see the notes after them."], "at_300_k_microohm_cm": 182.0, "its_standard_error_over_the_cells": 3.0, "by_cell_microohm_cm": {"1": 178.0, "2": 195.0, "3": 181.0, "4": 179.0, "5": 187.0, "6": 175.0}, "at_other_broadenings_microohm_cm": {"0.05 eV": 188.0, "0.2 eV": 179.0, "0.4 eV": 172.0}, "notes_on_the_results": {"cautions": ["In cells 2, 3 and 5, the program found no broadening at which the conductivity is level at 300 K.", "Among the checked alloys that were calculated at 100 to 200 µΩ cm, one constant did as well as this method (22%), so a small difference from another such alloy may not be real."]}}, "thermal_conductivity": {"method": "The electrons' part is from the same Kubo–Greenwood sums, in r²SCAN without spin, by our plane-wave PAW DFT code. The vibrations' part is by the harmonic theory of Allen and Feldman, in r²SCAN without spin, by our plane-wave PAW DFT code. That relaxed the atoms of cells 1 and 2 again, and found the force constants by perturbation theory, at 500 eV and Γ with the levels smeared by 0.2 eV. They were interpolated to 4×4×4 wavevectors, and the theory's delta function was given a standard deviation of 0.38 to 0.39 meV. The structure is frozen at every temperature. Anharmonicity and the long free paths of sound waves are left out.", "known_error": "It failed our check on 17 totals from laboratories, with a root-mean-square error of the logarithm of 44%, against 42% for a guess from one resistivity for all. Without one paper's three Fe–Sn films, whose values are indirect, those are 27 and 39%. By a split made afterwards, the seven non-magnetic ones, all bulk glasses of Zr or Pd, give 9 and 15%, but are too few to judge by. The electrons' part has the resistivity's error. In five non-magnetic glasses the vibrations' part was 0.4 to 0.8 of what the measured total leaves after the Wiedemann–Franz law. Only room temperature was compared.", "cautions": ["Some of these results are doubtful; see the notes after them."], "total_at_300_k_w_per_m_k": 4.47, "electrons_part_at_300_k_w_per_m_k": 4.03, "their_lorenz_number_v2_per_k2": 2.45e-08, "vibrations_part_at_300_k_w_per_m_k": 0.45, "total_by_temperature_w_per_m_k": {"100 K": 1.74, "150 K": 2.43, "200 K": 3.12, "250 K": 3.79, "300 K": 4.47, "400 K": 5.84, "500 K": 7.24, "600 K": 8.65}, "notes_on_the_results": {"cautions": ["In cell 1, some interpolated modes away from Γ are imaginary, and are left out."]}}, "thermopower": {"method": "The same Kubo–Greenwood sums, in r²SCAN without spin, by our plane-wave PAW DFT code.", "known_error": "It isn't converged in the mesh or the broadening, and halving or doubling that flipped its sign in about a third of 270 alloys. In three papers' nine glasses, eight of them based on Ca or Ga, its sign was right, and its root-mean-square error was 4 µV/K, against 6 for guessing zero. It didn't follow their changes with composition.", "at_300_k_microvolt_per_k": 3.3, "its_standard_error_over_the_cells": 0.9, "at_other_broadenings_microvolt_per_k": {"0.05 eV": 4.9, "0.2 eV": 2.2}}, "density_of_states": {"method": "Our sums over the same levels, in r²SCAN without spin, by our plane-wave PAW DFT code, each broadened by exp(−x²/s²) with s = 0.15 eV, and counting both spins.", "known_error": "It wasn't checked against measurements. A measured Sommerfeld coefficient is larger than the bare one, by the electrons' coupling to vibrations and spins.", "at_the_fermi_level_per_ev_and_atom": 0.86, "bare_sommerfeld_coefficient_mj_per_k2_and_mole_of_atoms": 2.0, "by_depth_below_the_fermi_level_per_ev_and_atom": {"0.5 eV": 1.06, "1 eV": 1.0, "1.5 eV": 0.73, "2 eV": 0.61, "2.5 eV": 0.68, "3 eV": 1.26, "3.5 eV": 2.03, "4 eV": 2.21, "4.5 eV": 1.15, "5 eV": 0.33, "5.5 eV": 0.23, "6 eV": 0.15, "6.5 eV": 0.11, "7 eV": 0.1, "7.5 eV": 0.05, "8 eV": 0.04}}, "thermodynamics": {"method": "Our harmonic sums over the modes of cells 1 and 2, in r²SCAN without spin, by our plane-wave PAW DFT code, at constant volume and with no part for electrons or spins.", "known_error": "They weren't checked against measurements. They leave out anharmonicity, expansion, the glass transition and the configurational entropy.", "heat_capacity_j_per_g_k": {"100 K": 0.134, "150 K": 0.153, "200 K": 0.161, "250 K": 0.165, "300 K": 0.168, "400 K": 0.17, "500 K": 0.171, "600 K": 0.172}, "vibrational_entropy_at_300_k_j_per_k_and_mole_of_atoms": 42.3, "zero_point_energy_mev_per_atom": 22.0}, "run_times": ["r²SCAN ground state and Kubo–Greenwood sums in our DFT code, 6 runs (100 atoms): 685 to 808 s each on 16 vCPUs (AMD EPYC).", "r²SCAN relaxation, perturbation theory and Allen–Feldman sums in our DFT code, 2 runs (100 atoms): 6,826 to 6,897 s each on 16 vCPUs (AMD EPYC)."]}